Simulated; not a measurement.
{"formula": "Li4GeO4", "space_group": "Cmcm", "property": "point defect", "of": {"defect": "Sb on Ge's site"}, "method": {"name": "DD-RSH-CAM supercell at one k-point, with the atoms held where r²SCAN left them after a search in PBEsol, and corrected for its size", "program": "VASP 6.6.1, with our DFT code for the band gap and the permittivities, and pydefect 0.10.1 for the correction", "known_error": "Seventeen donors' levels were 0.19 eV from measured ones on average, but the six deeper than 0.1 eV were 0.4 off and the worst 1.7."}, "notes": ["Charges from +1 to −1 were calculated, in a supercell of 72 atoms whose images lie 9.5 Å apart. There, at one mean-value k-point, away from Γ, VASP relaxed nine defect structures with PBEsol, and then, with r²SCAN, the best at each charge that the defect held. A relaxation stops, often at its first step in the second functional, once it is predicted to gain under 4 meV more in the first or 8 meV in the second, and that gain is counted. One that runs out of steps may have up to 50 meV left. The size correction (after Kumagai and Oba) uses a static permittivity of 6.5 to 7.4 by axis.", "Only the nearest neighbours are listed, so longer bonds may be left out.", "In our tests on nine oxides of Zn, Cd or main-group metals, DD-RSH-CAM's gap was always wider than the measured one, by 0.7 eV on average. So this gap may be too wide, and levels may lie nearer one edge or both than is given.", "The remaining notes are on the crystal's structure and ground state.", "The gap in r²SCAN is typically 20 to 30% too narrow, by our tests."], "caution": "Some of these results are doubtful; see the notes after them.", "structure": {"cell": {"a": 7.754, "b": 7.307, "c": 6.038}, "sites": [["Li", "8e", 0.1612, 0, 0], ["Li", "8g", 0.1474, 0.2721, 0.25], ["Ge", "4c", 0, 0.6601, 0.25], ["O", "8f", 0, 0.2042, 0.5067], ["O", "8g", 0.1951, 0.5366, 0.25]], "relaxed_in": "r²SCAN", "starting_structure": "a measured one from the Crystallography Open Database"}, "values": {"host_band_gap_eV": 8.66, "stable_charges": [1, 0, -1], "transition_levels": [{"charges": "+1/0", "above_valence_band_eV": 5.83, "below_conduction_band_eV": 2.83}, {"charges": "0/-1", "above_valence_band_eV": 6.56, "below_conduction_band_eV": 2.1}]}, "ground_state": {"method": "r²SCAN", "program": "our DFT code", "energy_above_hull_meV_per_atom": 0, "magnetic_order": "none"}, "notes_on_the_results": {"notes": ["VASP then ran DD-RSH-CAM on three of the defect's structures and on the perfect cell, with the atoms held. Those are the states that were stable in r²SCAN or might become so, and the hybrid hasn't tested any other charge. The valence-band top is the perfect cell's highest level, moved by r²SCAN's step from its k-point to the true top, and the gap of 8.7 eV is DD-RSH-CAM's by our DFT code. DD-RSH-CAM's share of exact exchange falls from 100% at short range to 36% at long range, which is the inverse of the crystal's electronic permittivity, and is half way between at 0.3 Å.", "As the Fermi level rises through the gap, the defect's charge goes from +1 to 0, then −1. (+1/0) lies 5.83 eV above the valence-band top and 2.83 eV below the conduction-band bottom. (0/−1) lies 6.56 eV above the valence-band top and 2.10 eV below the conduction-band bottom.", "Counting from the valence-band top, the study from r²SCAN's energies, in HSE06's gap of 6.2 eV, has (+1/0) at 3.71 eV; (0/−1) at 4.68 eV. That puts (+1/0) 2.48 eV and (0/−1) 1.52 eV below HSE06's conduction-band bottom.", "At a charge of +1, it has 4 O at 1.88 Å, where Ge had 4 O at 1.77 Å. At a charge of 0, with one unpaired electron and 86% of the atoms' spin on two O and one Sb, it has 4 O at 1.95 to 2.00 Å, where Ge had 4 O at 1.77 Å, and lies 0.3 Å off the site. At a charge of −1, it has 4 O at 2.00 to 2.10 Å, where Ge had 4 O at 1.77 Å, and lies 0.4 Å off the site.", "At a charge of 0, DD-RSH-CAM leaves a force of 1.2 eV/Å, net of any in the perfect cell, on an atom, so that state might gain up to some tenths of an eV by relaxing.", "The remaining notes are on the crystal's structure and ground state.", "Learned potentials relaxed some other structures of this formula and put them higher, and DFT didn't calculate them, so one may still be lower."]}, "run_times": {"this_property": ["Our DFT code, r²SCAN DFPT permittivity and Born charges with their ground state (18 atoms, 60 k-points, further k-points of its own for the field's response): 8 s on 16 vCPUs (AMD EPYC).", "Our DFT code, RPA@r²SCAN dielectric matrix at one q-point with its ground state (18 atoms, 4 k-points, 714 empty bands, 150 eV screening cutoff): 14 s on 16 vCPUs (AMD EPYC).", "Our DFT code, DD-RSH-CAM single point (18 atoms, 32 k-points): 26 s on 16 vCPUs (AMD EPYC).", "Our DFT code, r²SCAN single point (18 atoms, 60 k-points): 8 s on 4 vCPUs (Intel Xeon 6975P-C).", "Our DFT code, HSE06 single point (18 atoms, 32 k-points): 9 s on 16 vCPUs (AMD EPYC 9R45).", "Our DFT code, r²SCAN single point with band energies (18 atoms, 108 k-points, bands at 4 k-points): 9 s on 4 vCPUs (Intel Xeon 6975P-C).", "Our DFT code, r²SCAN DFPT Γ-point phonons, permittivity and Born charges with their ground state (18 atoms, 60 k-points, further k-points of its own for the field's response): 24 s on 16 vCPUs (AMD EPYC).", "pydefect, finite-size charge corrections, 10 runs: 2 to 4 s each on 4 vCPUs, summing to 24 s.", "Its runs, timed or not, include those on the perfect crystal, and the semilocal search for the defect's structures."]}}